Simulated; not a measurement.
{"formula": "K2PbPaS4", "space_group": "P2/m", "property": "magnetic ground state among collinear orders", "method": {"name": "r²SCAN+rVV10", "program": "dft", "known_error": "On compounds of Ce, Yb and the actinides in our tests, it told rightly whether a magnet has a net moment or is an antiferromagnet in 29 of 41, and gave moments to 30 of 43 that have no magnetic order. Its competing phases and elements may have used any of our builds. Put on one zero, their energies agreed within 0.13 meV per atom in nine of ten, but about one magnetic run in fifty ended in another state."}, "notes": ["The moments are spins alone, and a site's is that within a sphere whose radius is about 0.4 of its atom's shortest bond.", "The values with spin–orbit coupling rest on a further run, with no atom moved and the spins started along c. All the others leave it out.", "Few compounds of Pa have been made, so a missing competing phase is likelier than usual.", "A partly filled 5f shell has several states in r²SCAN, and a calculation can end in one that is up to 0.1 eV per atom above the lowest, with another gap and another ranking of the magnetic orders.", "The moments on protactinium are the spins alone, without the orbital moment, which opposes the spin and is usually as large or larger. The real moments on protactinium, and their order, may be quite different, or they may vanish.", "The fillings of the 5f orbitals in these states weren't compared, so some of the difference between them may not be a coupling of the spins.", "r²SCAN puts the filled 5f levels of protactinium too high and the empty ones too low, so the real gap may be much wider than r²SCAN's.", "With spin–orbit coupling a gap in r²SCAN+rVV10 is usually too narrow, so it needn't be nearer the real one than the gap without."], "caution": "Some of these results are doubtful; see the notes after them.", "values": {"magnetic_order": "antiferromagnetic", "kind_of_order_is_decided_in_this_method": true, "net_moment_μB_per_formula_unit": 0.0, "site_moments_μB": {"Pa": [0.93, -0.93]}, "with_spin_orbit": {"sizes_of_spin_moments_μB": {"Pa": 0.85}}, "without_it_on_the_same_k_points": {"sizes_of_spin_moments_μB": {"Pa": 0.93}}, "list_of_orders": [{"order": "the ground state's order (spins opposed in half of the Pa–Pa pairs at 4.12 Å, none at 7.35 Å and none at 7.60 Å)", "energy_meV_per_magnetic_atom": -54}, {"order": "parallel spins", "energy_meV_per_magnetic_atom": 0}, {"order": "spins opposed in none of the Pa–Pa pairs at 4.12 Å, none at 7.35 Å and all at 7.60 Å", "energy_meV_per_magnetic_atom": 0.2}, {"order": "spins opposed in none of the Pa–Pa pairs at 4.12 Å, all at 7.35 Å and none at 7.60 Å", "energy_meV_per_magnetic_atom": 0.6}, {"order": "spins opposed in all of the Pa–Pa pairs at 4.12 Å, all at 7.35 Å and none at 7.60 Å", "energy_meV_per_magnetic_atom": 17.7}]}, "structure": {"cell": {"a": 7.324, "b": 4.182, "c": 7.59, "beta": 108.15}, "sites": [["K", "1a", 0, 0, 0], ["K", "1e", 0.5, 0.5, 0], ["Pb", "1f", 0, 0.5, 0.5], ["Pa", "1g", 0.5, 0, 0.5], ["S", "2m", 0.2629, 0, 0.712], ["S", "2n", 0.2816, 0.5, 0.2923]], "relaxed_in": "r²SCAN+rVV10", "starting_structure": "a calculated one from the Alexandria database"}, "ground_state": {"method": "r²SCAN+rVV10", "program": "dft", "energy_above_hull_meV_per_atom": 9}, "notes_on_the_results": {"notes": ["By their coarse meshes of k-points, the list's energies can be several meV off.", "Spins are opposed in half of the Pa–Pa pairs at 4.18 Å. The spins form (010) layers 4.2 Å apart, two up and two down.", "This is the lowest state found from ten collinear starts. The list's distances and energies, per Pa, are from rougher runs with fewer k-points, on the structure relaxed from parallel spins. With the two compared states relaxed and with the full k-points, this state lies 118 meV per Pa below parallel spins. The list leaves out further states, from +1.3 up. In the list, the states at 0, +0.2 and +0.6 are metals.", "This order ends lower than in the list, after a relaxation that strains the crystal by up to 1.4%.", "The ground state's band edges weren't searched for again with spin–orbit coupling, so its gap with that may be too wide."]}}